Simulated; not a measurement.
{"formula": "LiNiPO4", "space_group": "Pnma", "property": "Bader charges", "method": {"name": "r²SCAN+U (U = 2.4 eV on Ni), with Bader's analysis of the density", "program": "our DFT code", "known_error": "In our tests on over 100 crystals, our DFT code's and VASP's mean charges of an element differed by 0.01 e in the median, and by about 0.3 e at most, in perchlorates, where our DFT code's match a calculation with all the electrons."}, "notes": ["A Bader charge is not an oxidation state: in a salt it's usually smaller, and in an alloy it also counts how the atoms share the space.", "Our own script averages the atoms' charges, and gives any maximum of the density on a bond between two like atoms of a non-metal or metalloid to those atoms.", "The remaining notes are on the crystal's structure and ground state.", "In our tests on oxides of divalent Mn or Ni, the gap in r²SCAN with a U was mostly too narrow, by up to 1.8 eV.", "r²SCAN+U can choose the wrong magnetic order, or give one to a crystal that really has none."], "structure": {"cell": {"a": 10.036, "b": 5.852, "c": 4.676}, "sites": [["Li", "4a", 0, 0, 0], ["Ni", "4c", 0.2253, 0.25, 0.4828], ["P", "4c", 0.4065, 0.25, 0.917], ["O", "4c", 0.0496, 0.25, 0.703], ["O", "4c", 0.4017, 0.25, 0.2424], ["O", "8d", 0.165, 0.5417, 0.2758]], "relaxed_in": "r²SCAN+U (U = 2.4 eV on Ni)", "starting_structure": "a measured one from the Crystallography Open Database"}, "values": {"mean_charges_e": {"Li": 0.91, "Ni": 1.41, "P": 3.85, "O": -1.54}, "mean_basin_volumes_Å3": {"Li": 3.0, "Ni": 9.1, "P": 2.8, "O": 13.4}}, "ground_state": {"method": "r²SCAN+U", "program": "our DFT code", "energy_above_hull_meV_per_atom": 0, "magnetic_order": "antiferromagnetic"}, "run_times": {"this_property": ["Our DFT code, r²SCAN+U single point with Bader charges (28 atoms, 144 k-points, spin-polarised): 61 s on 16 vCPUs (AMD EPYC)."]}}